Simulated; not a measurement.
{"formula": "Cs3RbK2F6", "space_group": "C2/m", "property": "effective masses", "method": {"name": "r²SCAN without spin–orbit coupling or phonons, as the bare bands' conductivity masses, averaged over each edge's carriers at 300 K", "program": "The DFT code and BoltzTraP2 26.3.1", "known_error": "We have no test on bands as narrow as its holes', whose masses depend strongly on the functional, and whose real carriers often hop as small polarons, while in our tests the electrons' masses of 12 semiconductors were 8% off HSE06's."}, "notes": ["A carrier's mass is the harmonic mean over directions.", "The distance to the next band is the least at one k-point, among the states within 0.1 eV of the edge.", "Coordinates of k are in the reciprocal axes of the conventional cell.", "The remaining notes are on the crystal's structure and ground state.", "The gap of a halide in r²SCAN is typically 25 to 35% too narrow, by our tests."], "caution": "Some of these results are doubtful; see the notes after them.", "values": {"electron_mass_mₑ": 0.46, "electron_masses_by_direction_mₑ": {"along a": 0.44, "along b": 0.44, "normal to the ab plane": 0.51}, "electron_density_of_states_mass_mₑ": 0.46, "effective_density_of_conduction_states_at_300_K_per_cm3": 7.8e+18, "conduction_bottom_at": "Γ", "distance_to_the_next_conduction_band_eV": 1.19, "hole_mass_mₑ": 6.9, "hole_masses_by_direction_mₑ": {"along [10−1]": 3.0, "along b": 21, "along [101]": 22}, "hole_density_of_states_mass_mₑ": 19, "effective_density_of_valence_states_at_300_K_per_cm3": 2.1e+21, "valence_top_at": "zone-boundary point k = (0, 1, 0)", "distance_to_the_next_valence_band_eV": 0.0}, "structure": {"cell": {"a": 6.99, "b": 12.104, "c": 7.032, "beta": 109.35}, "sites": [["Cs", "2a", 0, 0, 0], ["Cs", "4g", 0, 0.3346, 0], ["Rb", "2d", 0, 0.5, 0.5], ["K", "4h", 0, 0.1668, 0.5], ["F", "4i", 0.2306, 0, 0.7222], ["F", "8j", 0.2464, 0.3282, 0.7243]], "relaxed_in": "r²SCAN", "starting_structure": "a calculated one from the Alexandria database"}, "ground_state": {"method": "r²SCAN", "program": "dft", "energy_above_hull_meV_per_atom": 18, "magnetic_order": "none"}, "notes_on_the_results": {"notes": ["A check of the slopes at some points suggests that the interpolation makes the holes about 9% too heavy."]}, "run_times": {"this_property": ["r²SCAN single point with band energies, 5 runs (12 atoms, 32 k-points): from 3 s (bands at 64 k-points) to 18 s (bands at 320 k-points) on 16 vCPUs, summing to 41 s.", "r²SCAN single point with band energies, 2 runs (12 atoms, 32 k-points): 5 s (bands at 1 k-point) and 6 s (bands at 5 k-points) on 4 vCPUs (AMD EPYC).", "BoltzTraP2, band interpolation and Boltzmann transport (12 atoms, 15 bands, 589 irreducible k-points): 33 s on 4 vCPUs (AMD EPYC).", "Together these used 14 vCPU-minutes."]}}